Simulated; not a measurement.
{"step": "SiH4* → SiH3* + H*", "covered_by": "N(CH3)2*, 5 in the cell, or 4.0 a nm²", "face": "tetragonal MoSi₂(112)", "about": "Part of a network of reactions for the thermal atomic layer deposition of MoSi2 on itself. The slab was cut from the crystal at rev-vdW-DF2's lattice (a = 3.215, c = 7.867 Å), and is 8.3 Å thick, with its lowest 57% of atoms held and Si outermost. In rev-vdW-DF2 it had the lowest surface energy of 19 endings of 9 low-index faces that aren't polar, each in its smallest cell, at chemical potentials midway between those of the film's equilibria with its two neighbouring solids. In rev-vdW-DF2's tests of this slab with Cl, CO and an adatom, a finer k-mesh than the energies' moved an energy of adsorption by up to 0.02 eV (1.8%), a wider cell (where the site was the same) by 0.03 eV (2.3%), and more held layers by 0.09 eV (7.4%), where the percentages are of those energies' mean size. Its outer atoms shift off their symmetric places, in patterns that lie within 0.02 eV a cell of one another. The film is taken to be this form of the crystal, though it may grow in another, or be amorphous.", "method": "Plane-wave PAW DFT in our DFT code. rev-vdW-DF2 made the structures and vibrations, from starts that learned potentials proposed, and r²SCAN+rVV10, optB88-vdW and RPBE are single points on those structures. optB88-vdW is close kin to rev-vdW-DF2, so their agreement shows little. RPBE has no dispersion, so it binds large fragments too weakly, to the slab and to each other. A star marks what is adsorbed. Energies are electronic, with no zero-point energy unless they say so. PET-MAD ran with D3 dispersion. The slab is Mo24Si60, with its lowest 48 atoms held, in a cell of 1.24 nm² by 27.5 Å, with a dipole correction. Its k-mesh is 2×2 shifted for structures and 3×3 for energies, which are extrapolated from a Gaussian smearing of 0.2 eV. Each energy had a search for lower electronic states. rev-vdW-DF2's also tested for a magnet, and the other methods have spin only where it found one. In a bond or a structure the slab's atoms are marked (s) and the layer's (l), and z is from the slab's highest atom under the layer alone. Atoms count as bonded within 1.22 times the sum of their covalent radii plus 0.1 Å, and hollows of different stacking aren't told apart. Wavenumbers are with the slab held still, so by the reduced mass the stretch of a bond to one of its atoms is too low, by up to about half where that atom is much the lighter. The layer is held still too, so the stretch of a heavy atom's bond to one of its light atoms can be several times too low. The layer's copies are spectators, and whatever the equation names is added to them. Every structure has that same count, which stay whole on the slab but are arranged anew, and its energy is taken against the layer alone, as its own search arranged it, which needn't be the lowest way. What is added can squeeze the spectators into the rest of a small cell, which can cost more than on a wide face at this coverage. Only a metal atom that is added, bare or in a complex, may bond to spectators, and not if one of its ligands is their like. Any other bond to one counts as another species, and so as another step. Whether such a layer would form, or last at a process's temperature, isn't tested here. Each reactant and product is at its lowest found, in a cell of its own with the whole layer. But SiH4* was sought by landing the free molecule, so a lower form may lie behind a barrier. A path may pass through such a form, and the values still count from the given one.", "the_layer_alone_in_rev-vdW-DF2": {"copies_by_their_bonds": {"N to 1 Si": 5}}, "search": "The learned potential PET-MAD began 18 scans and 40 guesses with the bonds half made, tried tops in 96 further arrangements of the spectators, and refined the lowest. DFT tried 3 of its lowest paths, and a lower one may exist. Moves between sites, of the spectators too, are taken to be faster than the step.", "known_errors": ["Against 15 barriers of small molecules on Ru, Rh, Ir and NiAl, derived from measurements (three are those of functionals that match molecular beams, one of them RPBE), the mean absolute error was 0.41 eV (46% of the mean size) in rev-vdW-DF2, 0.50 (55%) in r²SCAN+rVV10, 0.35 (39%) in optB88-vdW and 0.16 (18%) in RPBE. On average rev-vdW-DF2 put the 7 from the gas 0.56 eV (77%) too low, the 5 splittings on the surface 0.29 eV (31%) too low and the 3 recombinations 0.28 eV (22%) too high. In rev-vdW-DF2, 29 differences between them of over 0.2 eV (0.87 on average) were 58% off, and 86% had the right sign. So rev-vdW-DF2 missed our pass mark (0.2 eV and 25%, with differences under 50% off and 85% right in sign). RPBE met it. Trends between faces are barely tested. No measured case had a halogen, a precursor or a large ligand, or was on Mo or a silicide.", "That check is of clean faces. Among spectators only two values were checked, water's binding among O on Ru and CO's barrier to burning among O on Rh (with 0.44 of a layer, against the measured 0.5), and the mean absolute error was 0.18 eV (20% of the mean size) in rev-vdW-DF2, 0.33 (37%) in r²SCAN+rVV10, 0.18 (21%) in optB88-vdW and 0.27 (30%) in RPBE. These are too few for a pass.", "A lower arrangement may exist. A fragment that is no step's reactant has seldom had such a start.", "Of 161 random states and tops on covered faces, a search twice as long from another seed found one lower by over 0.1 eV for 29 (18%), by 1.12 eV at most, and only a higher one for 25. It found one for 1 of the 2 that had none.", "In 14 random cases with no spin in the narrower cells, VASP's r²SCAN+rVV10 gave the saddles' heights over their two ends within 0.008 eV of this program's on average (1.0% of their mean size), and 0.04 eV at worst."], "outcome": "The top is a saddle that was converged on DFT's forces, with a negative curvature along its mode. DFT relaxations from its two sides gave the structures before and after it. Those could stop at 0.05 eV/Å, so either may be a shelf and no true minimum.", "top_above_the_reactants_eV": {"covered": {"rev-vdW-DF2": 0.94, "r²SCAN+rVV10": 0.85, "optB88-vdW": 1.03, "RPBE": 1.51, "range": "0.66 eV, 61% of their mean size (0.18 eV without RPBE)"}, "clean": {"rev-vdW-DF2": 0.46, "r²SCAN+rVV10": 0.39, "optB88-vdW": 0.55, "RPBE": 0.6}}, "top_above_the_free_molecule_eV": {"covered": {"rev-vdW-DF2": 0.7, "r²SCAN+rVV10": 0.6, "optB88-vdW": 0.71, "RPBE": 1.69, "range": "1.09 eV, 118% of their mean size (0.11 eV without RPBE)", "signs": "agree"}, "clean": {"rev-vdW-DF2": 0.23, "r²SCAN+rVV10": 0.16, "optB88-vdW": 0.28, "RPBE": 0.7}}, "top_above_the_products_eV": {"covered": {"rev-vdW-DF2": 1.35, "r²SCAN+rVV10": 1.34, "optB88-vdW": 1.44, "RPBE": 1.42, "range": "0.10 eV, 7% of their mean size (0.10 eV without RPBE)"}, "clean": {"rev-vdW-DF2": 1.54, "r²SCAN+rVV10": 1.64, "optB88-vdW": 1.62, "RPBE": 1.69}}, "reaction_energy_eV": {"covered": {"rev-vdW-DF2": -0.41, "r²SCAN+rVV10": -0.49, "optB88-vdW": -0.41, "RPBE": 0.09, "range": "0.58 eV, 166% of their mean size (0.08 eV without RPBE)", "signs": "differ, but only by RPBE's"}, "clean": {"rev-vdW-DF2": -1.08, "r²SCAN+rVV10": -1.25, "optB88-vdW": -1.06, "RPBE": -1.09}}, "rise_of_the_top_from_the_clean_face_eV": {"rev-vdW-DF2": 0.46, "r²SCAN+rVV10": 0.44, "optB88-vdW": 0.43, "RPBE": 0.99, "range": "0.56 eV, 97% of their mean size (0.03 eV without RPBE)", "signs": "agree"}, "rates": {"about": "By transition-state theory, at kT/h over the highest in free energy of the top and the two sides, with no tunnelling, diffusion or count of equivalent paths. Where two fragments meet, a constant is per site, and is to be multiplied by both coverages. The adsorbate's atoms vibrate harmonically on a rigid slab, with imaginary modes and those under 50 cm⁻¹ raised to that, which understates the entropy of what is loosely bound. They leave out the layer's own vibrations and the entropy of its arrangements.", "°C": [200, 300, 400], "forward": {"rev-vdW-DF2_zero_point_change_to_the_top_eV": -0.02, "rev-vdW-DF2_prefactor_over_the_top_at_300_°C_per_s": "3.5e+10", "log10_rate_constant_per_s": {"rev-vdW-DF2": [0.9, 2.5, 3.7], "r²SCAN+rVV10": [1.7, 3.2, 4.3], "optB88-vdW": [-0.1, 1.7, 3.0], "RPBE": [-5.3, -2.6, -0.6], "range": [7.0, 5.8, 4.9], "range_without_RPBE": [1.8, 1.5, 1.3]}}, "backward": {"rev-vdW-DF2_zero_point_change_to_the_top_eV": -0.03, "rev-vdW-DF2_prefactor_over_the_top_at_300_°C_per_s": "3.6e+12", "log10_rate_constant_per_s": {"rev-vdW-DF2": [-1.5, 1.0, 2.7], "r²SCAN+rVV10": [-1.4, 1.0, 2.7], "optB88-vdW": [-2.5, 0.1, 2.0], "RPBE": [-2.3, 0.3, 2.2], "range": [1.1, 0.9, 0.7], "range_without_RPBE": [1.1, 0.9, 0.7]}}, "from_the_gas": {"about": "Of an ideal gas that is trapped at every collision, and then either leaves or takes this step, on 15 sites a nm². It assumes a free way to where the path begins, which may be a ready hole in the layer, so the real chance may be orders of magnitude lower.", "collisions_per_site_and_s_at_10_Pa": [14000.0, 13000.0, 12000.0], "log10_chance_per_collision_if_the_way_in_is_free": {"rev-vdW-DF2": [-10.8, -9.4, -8.4], "r²SCAN+rVV10": [-9.8, -8.6, -7.7], "optB88-vdW": [-10.9, -9.5, -8.4], "RPBE": [-21.4, -18.1, -15.8], "range": [11.6, 9.5, 8.1], "range_without_RPBE": [1.1, 0.9, 0.7]}}}, "in_rev-vdW-DF2": {"apart": {"SiH4*": "it lies clear of the slab", "H*": "H to 1 Si", "SiH3*": "Si to 1 Si"}, "along_the_path": {"before": {"eV_against_the_top_on_the_structures_mesh": -0.9, "parting_Si1–H4_Å": 1.49, "bonded": "it lies clear of the slab"}, "top": {"eV_against_the_top_on_the_structures_mesh": 0.0, "parting_Si1–H4_Å": 1.95, "bonded": "Si to 1 Si; H to 1 Si"}, "after": {"eV_against_the_top_on_the_structures_mesh": -0.98, "parting_Si1–H4_Å": 3.57, "bonded": "Si to 1 Si; H to 1 Mo and 1 Si"}}, "at_the_top": {"bonds_to_the_slab_Å": {"Si1–Si(s)": [2.42], "H4–Si(s)": [1.59]}, "own_bonds_Å": {"Si1–H2": 1.5, "Si1–H3": 1.5, "Si1–H5": 1.49}, "bader_charge_e": -0.44, "bader_charges_e": {"Si1": 2.11, "H2": -0.63, "H3": -0.66, "H4": -0.61, "H5": -0.64}, "work_function_eV": {"the_layer_alone": 3.76, "with_it": 3.8}, "wavenumbers_cm-1": "46 111 189 317 391 443 572 643 851 889 953 1634 2074 2118 2192", "to_the_nearest_spectators_Å": ["H4–H(l) 2.23", "H2–H(l) 2.51", "Si1–H(l) 2.89"], "structure_Å": "Si1 0.00 0.00 1.90; H2 0.13 1.47 1.62; H3 0.94 -0.33 3.02; H4 0.40 -1.83 1.37; H5 -1.35 -0.36 2.41; Si(s) 0.60 -1.24 -0.09; H(l) -1.22 -2.81 2.56; H(l) 1.71 3.34 2.16; H(l) 2.89 0.14 1.94"}}, "notes": ["In RPBE the reactant lies above the free molecule at this structure, so barriers and rates from that state mean little there."], "doubts": ["Some of these results are doubtful; see the notes after them."], "notes_on_the_results": {"doubts": ["In rev-vdW-DF2 1 of 4 starts of SiH3* didn't stay as they were. The lowest of those became SiH2* + H*, 1.00 eV below the given state, which may be short-lived.", "On a rigid slab the saddle has no imaginary mode, so its lowest one is left out of the rates."]}, "run_times": ["a search for a fragment's layers with the learned potential PET-MAD (165 atoms): 3,953 s on 16 vCPUs (AMD EPYC).", "anneals by molecular dynamics, and relaxations with a learned potential, and not DFT (129 atoms): 100 s on one shared H100.", "relaxations with a learned potential, and not DFT (129 atoms): 2 s on one shared H100.", "rev-vdW-DF2 relaxation of a slab in our DFT code, 5 runs (129 atoms): 138 to 220 s each on 16 vCPUs (AMD EPYC).", "rev-vdW-DF2 single point on a slab in our DFT code, with a search for lower electronic states, 4 runs (129 to 134 atoms): 46 to 996 s each on 16 vCPUs (AMD EPYC, Intel Xeon).", "a search for a fragment's poses with the learned potential PET-MAD (89 atoms): 135 s on 16 vCPUs (AMD EPYC).", "a search for a step's saddles with the learned potential PET-MAD, 2 runs (89 to 134 atoms): 824 to 4,528 s each on 16 vCPUs (AMD EPYC, Intel Xeon).", "a search for a fragment's poses among spectators with the learned potential PET-MAD (134 atoms): 537 s on 16 vCPUs (AMD EPYC).", "rev-vdW-DF2 search for a saddle and its ends in our DFT code, with the learned potential PET-MAD choosing the steps (134 atoms): 1,531 s on 16 vCPUs (Intel Xeon).", "r²SCAN+rVV10 single point on a slab in our DFT code, with a search for lower electronic states, 2 runs (129 to 134 atoms): 141 to 496 s each on 16 vCPUs (AMD EPYC, Intel Xeon).", "optB88-vdW single point on a slab in our DFT code, with a search for lower electronic states, 2 runs (129 to 134 atoms): 131 to 152 s each on 16 vCPUs (Intel Xeon).", "RPBE single point on a slab in our DFT code, with a search for lower electronic states, 2 runs (129 to 134 atoms): 55 to 74 s each on 16 vCPUs (AMD EPYC, Intel Xeon).", "rev-vdW-DF2 force constants of an adsorbate by finite differences in our DFT code (134 atoms): 373 s on 16 vCPUs (AMD EPYC)."]}